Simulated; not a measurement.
{"formula": "BaLaInS4", "space_group": "P2_1/m", "property": "band gap under pressure", "method": {"name": "r²SCAN+rVV10, from cells of slightly less and more volume with the shape and atoms relaxed, at 0 K", "program": "dft", "known_error": "In our tests of r²SCAN on nine mostly stiff crystals without moments, the gap's dE/d ln V was on average 1.0 eV from the measured one and its dE/dP 7 meV per GPa, though a soft crystal's error per GPa can be many times that."}, "notes": ["The remaining notes are on the crystal's structure and ground state.", "The gap in r²SCAN+rVV10 is typically 20 to 30% too narrow, by our tests."], "caution": "Some of these results are doubtful; see the notes after them.", "structure": {"cell": {"a": 6.905, "b": 6.819, "c": 8.552, "beta": 107.59}, "sites": [["Ba", "2e", 0.2498, 0.25, 0.0586], ["La", "2e", 0.2235, 0.25, 0.5563], ["In", "2e", 0.7625, 0.25, 0.6813], ["S", "2e", 0.5434, 0.25, 0.401], ["S", "2e", 0.5623, 0.25, 0.8685], ["S", "4f", 0.0138, 0.514, 0.7297]], "relaxed_in": "r²SCAN+rVV10", "starting_structure": "a calculated one from the Alexandria database"}, "values": {"gap_slope_with_pressure_meV_per_GPa": -92.7, "gap_slope_with_log_volume_eV": 3.41, "least_direct_gap_slope_with_log_volume_eV": null, "hydrostatic_bulk_modulus_GPa": 36.8}, "ground_state": {"method": "r²SCAN+rVV10", "program": "dft", "energy_above_hull_meV_per_atom": 88, "band_gap_eV": 1.97, "magnetic_order": "none"}, "notes_on_the_results": {"notes": ["With 2% less and more volume (steps of 0.02 in ln V), and the shape and atoms relaxed, the pressure changes by +0.78 and −0.69 GPa, which is a bulk modulus of 36.8 GPa. Each 1% of volume changes a by 0.30%, b by 0.47% and c by 0.20%, and the angles too.", "The r²SCAN+rVV10 gap changes by −73 meV when squeezed and by +63 meV when stretched, so dE/d ln V is 3.41 eV and dE/dP is −92.7 meV per GPa.", "The least direct gap changes by −90 meV when squeezed and by +60 meV when stretched. Those make no single slope. The squeezed side alone gives a dE/d ln V of 4.52 eV and the stretched side 3.00, and neither counts as a result.", "In this method a strain lowers the structure's energy, so it is mechanically unstable, and these results are for it with its symmetry kept."]}, "run_times": {"this_property": ["r²SCAN+rVV10 relaxation in a fixed cell, 7 runs (14 atoms, 96 k-points): from 15 s (3 steps) to 25 s (5 steps) on 16 vCPUs (AMD EPYC), summing to 2.3 min.", "r²SCAN+rVV10 single point with band energies, 3 runs (14 atoms, 24 k-points, bands at 51 k-points): 6 to 10 s each on 16 vCPUs (AMD EPYC), summing to 24 s.", "Together these used 43 vCPU-minutes."]}}